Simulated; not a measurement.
{"formula": "Na2W2O7", "space_group": "Cmce", "property": "relaxed structure and ground state", "method": {"name": "r²SCAN0", "program": "dft", "in_general": "The crystal is relaxed with density functional theory in a plane-wave PAW code, using r²SCAN0, a hybrid of r²SCAN with a quarter of exact exchange, with spin. DFT starts from a learned potential's guess (PET-MAD or PET-OMat) where that lies near the starting structure, and from the starting structure too where the guess goes far. A few collinear magnetic orders are tried wherever a moment survives, and the relaxation keeps the starting symmetry unless such an order lowers it. All this is at 0 K, for perfectly ordered crystals, without zero-point energy, spin–orbit coupling, a Hubbard U or long-range dispersion forces. Here r²SCAN relaxes each crystal first and searches its magnetic orders. r²SCAN0 then relaxes it again on a coarser k-mesh, and its energy is corrected to the usual mesh by the change that r²SCAN shows between the two. In HSE06, where we tested it, that leaves an error of about 2 meV per atom in an insulator, and up to 20 in a metal. Where both functionals give a crystal no moments and a gap of over 0.15 eV, and r²SCAN shows that the coarser mesh displaces its structure, that is corrected in the same way."}, "values": {"volume_Å3_per_atom": 14.15, "density_g_per_cm3": 5.61, "formation_energy_eV_per_atom": -2.271, "band_gap_eV": 6.66, "least_direct_gap_eV": 6.68, "magnetic_order": "none"}, "structure": {"cell": {"a": 7.174, "b": 11.821, "c": 14.684}, "sites": [["Na", "8d", 0.2513, 0, 0], ["Na", "8f", 0, 0.1702, 0.3452], ["W", "8e", 0.25, 0.4125, 0.25], ["W", "8f", 0, 0.2476, 0.5851], ["O", "8f", 0, 0.1233, 0.0292], ["O", "8f", 0, 0.1263, 0.7807], ["O", "8f", 0, 0.1403, 0.5025], ["O", "16g", 0.2025, 0.0041, 0.3383], ["O", "16g", 0.2024, 0.2337, 0.6554]], "relaxed_in": "r²SCAN0", "starting_structure": "a measured one from the Crystallography Open Database", "before_relaxation": {"space_group": "Cmce", "cell": {"a": 7.216, "b": 11.899, "c": 14.716}, "sites": [["Na", "8d", 0.2493, 0, 0], ["Na", "8f", 0, 0.1741, 0.3443], ["W", "8e", 0.25, 0.4139, 0.25], ["W", "8f", 0, 0.2469, 0.5854], ["O", "8f", 0, 0.1245, 0.0289], ["O", "8f", 0, 0.1256, 0.7816], ["O", "8f", 0, 0.141, 0.5019], ["O", "16g", 0.1991, 0.0073, 0.3361], ["O", "16g", 0.2042, 0.2323, 0.6554]]}}, "measured": ["Measured at an unlisted temperature: a = 7.216 Å, b = 11.899 Å and c = 14.716 Å (Okada et al., Acta Crystallographica B 31, 1200, 1975; COD 2106575). The relaxed volume is 1.4% smaller. In the measured cell, the relaxed fractional coordinates put every atom within 0.06 Å of its measured place."], "notes_on_the_results": {"notes": ["Relaxed Na₂W₂O₇: space group Cmce, 44 atoms in the primitive cell, 14.15 Å³ per atom, 5.61 g/cm³", "Neighbours: Na1 has 6 O (2 at 2.36, 2 at 2.40 and 2 at 2.44 Å) [NaO₆ octahedron, angles 80 to 107°]. Na2 has 6 O at 2.34 to 2.59 Å. W1 has 6 O (2 at 1.72, 2 at 1.91 and 2 at 2.24 Å) [WO₆ octahedron, uneven bonds, angles 79 to 102°]. W2 has 4 O (1 at 1.73, 1 at 1.75 and 2 at 1.79 Å) [WO₄ tetrahedron]. O1 and O4 have 1 W at 1.72 to 1.73 Å and 2 Na at 2.36 to 2.44 Å. O2 has 2 W at 1.91 Å (141° apart) and 1 Na at 2.59 Å. O3 has 1 W at 1.75 Å and 3 Na (1 at 2.34 and 2 at 2.44 Å). O5 has 2 W at 1.79 and 2.24 Å and 1 Na at 2.42 Å. The shortest Na–Na distance is 3.52 Å, W–W 3.56 Å and Na–W 3.64 Å.", "Formation energy: −2.271 eV per atom, from bcc Na (space group Im-3m), bcc W (space group Im-3m) and O₂ molecules.", "Magnetism: no moments.", "r²SCAN had relaxed the crystal to 14.35 Å³ per atom.", "Band gap (r²SCAN0): 6.66 eV, indirect, from a point near k = (0.67, 0, 0) to a point near k = (0.47, 0.06, 0.23). At their nearest, the two edges' k-points lie 0.20 Å⁻¹ apart. The least direct gap is 6.68 eV, at a point near k = (0.47, 0.06, 0.23). On this structure r²SCAN's gap is 4.51 eV, and its least direct gap is 4.53 eV. Here k is in the reciprocal axes of the conventional cell."]}, "run_times": {"this_calculation": ["The learned potential PET-MAD, first guess at the structure, which DFT may not use (44 atoms): 14 s on 4 vCPUs (AMD EPYC).", "r²SCAN single point, 3 runs (44 atoms): from 9 s (16 k-points, spin-polarised) to 21 s (64 k-points) on 16 vCPUs (AMD EPYC), summing to 45 s.", "r²SCAN single point (44 atoms, 12 k-points): 28 s on 4 vCPUs (Intel Xeon).", "r²SCAN relaxation (44 atoms, 16 k-points, 6 steps): 12 s on 16 vCPUs (AMD EPYC).", "r²SCAN0 relaxation (44 atoms, 12 k-points, 7 steps): 2.5 min on 16 vCPUs (AMD EPYC).", "r²SCAN single point with band energies, 3 runs (44 atoms, 16 k-points): from 16 s (bands at 48 k-points) to 36 s (bands at 42 k-points) on 16 vCPUs (AMD EPYC), summing to 68 s.", "r²SCAN0 single point with band energies (44 atoms, 12 k-points, bands at 3 k-points): 86 s on 16 vCPUs (AMD EPYC).", "Together these used 99 vCPU-minutes."]}}